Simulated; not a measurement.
{"formula": "YCoRu", "space_group": "Imma", "property": "Bader charges", "method": {"name": "r²SCAN, with Bader's analysis of the density", "program": "our DFT code", "known_error": "In our tests on over 100 crystals, our DFT code's and VASP's mean charges of an element differed by 0.01 e in the median, and by about 0.3 e at most, in perchlorates, where our DFT code's match a calculation with all the electrons."}, "notes": ["A Bader charge is not an oxidation state: in a salt it's usually smaller, and in an alloy it also counts how the atoms share the space.", "Our own script averages the atoms' charges, and gives any maximum of the density on a bond between two like atoms of a non-metal or metalloid to those atoms.", "Electrons between the atoms, as in an electride, count as an atom's unless the density has a maximum there.", "The remaining notes are on the crystal's structure and ground state.", "r²SCAN puts the magnetic metals Cr, Fe and Co too low in energy beside many of their compounds, so one that has been made can seem unstable, most of all where that element is among its competing phases.", "r²SCAN can give a metal moments that are too large, or that the real one lacks, and can choose the wrong order."], "values": {"mean_charges_e": {"Y": 1.55, "Co": -0.47, "Ru": -1.08}, "mean_basin_volumes_Å3": {"Y": 14.5, "Co": 15.4, "Ru": 20.4}}, "structure": {"cell": {"a": 5.237, "b": 5.36, "c": 7.167}, "sites": [["Y", "4e", 0, 0.25, 0.6209], ["Co", "4a", 0, 0, 0], ["Ru", "4c", 0.25, 0.25, 0.25]], "relaxed_in": "r²SCAN", "starting_structure": "a calculated one from the Alexandria database"}, "ground_state": {"method": "r²SCAN", "program": "our DFT code", "energy_above_hull_meV_per_atom": 7, "magnetic_order": "antiferromagnetic"}, "run_times": {"this_property": ["Our DFT code, r²SCAN single point with Bader charges (6 atoms, 10×10×10 k-mesh, spin-polarised): 61 s on 16 vCPUs (AMD EPYC)."]}}